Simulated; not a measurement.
{"material": "amorphous SiO₂/largely crystalline HfO₂ with an oxide layer of 75% V and 25% W", "family": "dipole layers between amorphous silica and largely crystalline hafnia", "design": {"dopant": "W", "codopant": "V", "share": 75}, "added_cations_1e14_per_cm2": {"V": 5.44, "W": 1.81}, "method": "Learned potentials made this structure. NEP89 quenched the two films, and PET-MAD relaxed them, and then, with every mass set to 25 u, melted the middle of the stack at 5000 K, held it at 3200 K for 4.5 ps, cooled it to 1400 K in 9 ps and then to 100 K, and relaxed it. r²SCAN at 500 eV (PAW, Γ point, dipole correction) then relaxed it for up to 12 steps, towards 0.12 eV/Å. Atoms tagged 0 stayed where the potentials put them, and those tagged 2 moved as one body. The undoped stacks' and crystalline oxides' values were calculated beforehand in the DFT code, with the same PAW files. A threshold shift is the vacuum step of a blank, which is the same stack with a layer of HfO₂, less this stack's.", "check_against_measurements": "This method missed its check: for six elements, differences between mean shifts were 0.32 V off, where 0.25 was allowed and predicting no change gives 0.44. That supports a large change's direction, and not its size. The other quantities are unchecked. No measured shift was compared for V. No measured shift was compared for W.", "limits": "There is no silicon channel, gate metal or fixed charge, and the layer was put at the interface by hand. The potentials have no explicit long-range electrostatics. PET-MAD's energies favour large dipoles more than r²SCAN's do, so it probably exaggerates differences between layers. The slab's free faces can set its gap. The melt's height is fixed by an assumed volume for each oxide, which the added thickness mostly repeats.", "note": "This is one small glass. Its step scatters from glass to glass by 0.6 to 1.2 V, depending on the layer, so only the mean of many is a prediction. A state's shares are as the DFT code divides it among the atoms, and another division would give other shares.", "zero_of_the_shifts": "The blank only adds HfO₂ to HfO₂, which should shift nothing, yet its vacuum step lies 0.26 ± 0.05 V from that of the stack with no layer, for an unknown cause. So the zero of these shifts is unsure by about that much, and those from the blank were mostly more negative than the measured ones. This layer's mean shift is negative from the blank and positive from the stack with no layer, so the calculation doesn't show which way it moves a threshold.", "threshold_shift_of_all_cells_V": {"mean": -0.19, "standard_error": 0.072, "cells": 119, "mean_from_the_stack_with_no_layer": 0.081}, "r2SCAN": {"vacuum_step_hafnia_less_silica_eV": -1.269, "slab_gap_eV": 1.65, "highest_filled_state_shares": {"O": 0.94, "Si": 0.0, "Hf": 0.04, "V": 0.02, "W": 0.0}, "lowest_empty_state_shares": {"O": 0.24, "Si": 0.0, "Hf": 0.01, "V": 0.74, "W": 0.01}, "threshold_shift_V": -0.675, "largest_force_left_eV_per_angstrom": 0.118, "dopants": {"V": {"effective_coordination_number": 3.88, "oxygen_bond_angstrom": 1.726, "share_of_its_oxygens_on_Si": 0.23, "share_of_its_oxygens_on_Hf": 0.55}, "W": {"effective_coordination_number": 4.26, "oxygen_bond_angstrom": 1.82, "share_of_its_oxygens_on_Si": 0.11, "share_of_its_oxygens_on_Hf": 0.89}}, "Si_O_Si_bridges": 45, "oxygens_on_one_Si": 6, "O_O_bonds": 0}, "structure_from_the_learned_potentials": {"cell_angstrom": [10.5, 10.5, 30.0], "elements": "O O O O O Si Si O Si Si Si Si O O O O O O Si O O O Si O Si Si O Si Si O O O O O O Si O O O O Si O O O O Si Si Si O O O Si Si Si O O O O O O O Si O O O Si O O Si Si O O Hf Hf O Hf Hf O Hf O O O O O Hf O O O O Hf O O Hf Hf Hf Hf Hf O Hf O O Hf Hf O O O O O O O O Hf O O Hf O Hf O O O O O Hf O O Hf O O O O O Hf O O O O Hf O Hf O O O Hf O O O O O O O O O O V W O O V V O V O W O O O V O O O V O O", "tags": "11100010101011010011110001001100010111001110101101010011110111000111000021212112221112111112212111112221211122222222222121111112212221112112122211111111111111111111111111111", "positions_angstrom": [[7.484, 0.731, 9.621], [1.389, 7.877, 9.724], [9.945, 4.493, 11.937], [3.056, 2.138, 5.21], [9.836, 2.84, 7.503], [6.588, 8.017, 8.46], [8.921, 5.548, 11.258], [6.633, 6.939, 7.256], [2.886, 8.281, 9.305], [5.746, 5.693, 6.768], [5.417, 3.292, 11.326], [9.728, 3.36, 5.949], [9.359, 9.595, 10.443], [0.613, 2.23, 17.181], [7.892, 8.933, 8.305], [2.643, 0.688, 10.653], [4.562, 0.267, 6.378], [6.863, 2.815, 7.443], [6.671, 5.89, 10.788], [3.637, 0.032, 12.865], [6.812, 2.502, 11.582], [6.336, 7.204, 9.872], [1.737, 2.535, 6.044], [1.404, 1.349, 7.12], [3.181, 6.99, 6.623], [0.74, 6.411, 9.834], [0.522, 5.616, 8.452], [4.098, 9.515, 7.244], [9.398, 10.208, 11.964], [2.972, 6.666, 17.471], [2.936, 9.624, 8.396], [5.341, 8.984, 8.133], [10.031, 4.957, 6.074], [0.233, 0.639, 11.974], [1.696, 6.51, 6.222], [1.249, 1.437, 10.985], [3.668, 8.742, 10.683], [1.54, 2.879, 11.636], [3.284, 7.019, 8.258], [5.412, 4.876, 8.129], [5.659, 10.43, 15.764], [0.48, 1.712, 9.605], [5.464, 4.924, 11.313], [1.871, 3.975, 6.813], [5.388, 0.24, 11.024], [6.883, 3.196, 5.848], [1.083, 4.406, 11.896], [4.063, 1.454, 13.563], [3.531, 8.483, 6.122], [5.388, 7.552, 17.911], [0.426, 2.668, 5.088], [3.845, 10.267, 11.269], [5.512, 3.273, 8.243], [0.095, 1.511, 8.076], [9.83, 6.68, 10.555], [7.679, 6.285, 12.06], [1.633, 5.431, 10.777], [7.869, 4.954, 10.113], [6.562, 4.777, 5.719], [5.23, 0.99, 14.603], [7.9, 0.327, 12.158], [8.576, 10.145, 9.109], [9.449, 0.382, 7.978], [4.343, 6.039, 6.043], [8.344, 2.953, 5.241], [6.854, 0.955, 11.094], [5.149, 2.871, 9.767], [4.422, 2.607, 12.435], [0.892, 5.282, 6.914], [4.426, 1.811, 6.001], [4.299, 2.592, 7.424], [5.72, 2.302, 5.153], [7.417, 1.905, 24.482], [0.604, 3.12, 20.824], [2.164, 0.761, 24.901], [0.536, 8.424, 20.716], [3.916, 1.912, 24.481], [6.05, 7.05, 20.797], [7.358, 3.276, 20.777], [2.161, 6.015, 24.909], [0.413, 3.165, 22.903], [9.164, 8.455, 24.85], [10.466, 9.572, 18.891], [5.175, 9.562, 21.12], [3.604, 0.402, 20.338], [5.668, 0.761, 24.904], [8.761, 1.322, 17.775], [4.146, 5.856, 19.785], [2.203, 4.493, 21.275], [3.965, 3.426, 20.664], [4.978, 1.748, 20.788], [0.411, 5.69, 23.094], [3.912, 7.165, 24.479], [9.41, 2.813, 16.295], [9.164, 9.823, 23.372], [9.404, 5.913, 18.779], [7.742, 8.162, 20.61], [7.686, 6.998, 18.86], [2.138, 5.739, 19.397], [7.776, 9.549, 19.137], [9.162, 6.013, 24.912], [0.413, 1.908, 24.482], [5.665, 9.826, 23.376], [5.732, 4.381, 21.28], [5.664, 6.017, 24.908], [8.875, 1.149, 14.94], [10.315, 1.446, 20.069], [2.17, 7.116, 20.917], [7.416, 0.44, 23.084], [5.663, 3.203, 24.856], [9.165, 3.2, 24.864], [2.163, 9.829, 23.373], [2.16, 8.456, 24.845], [0.413, 8.416, 22.892], [7.414, 7.162, 24.481], [0.413, 0.443, 23.086], [9.163, 4.572, 23.389], [7.423, 3.163, 22.903], [5.66, 8.457, 24.851], [3.252, 0.947, 18.441], [3.914, 8.417, 22.893], [7.171, 3.059, 16.461], [2.514, 2.484, 17.466], [2.208, 4.149, 16.009], [0.387, 4.641, 19.464], [6.101, 5.725, 18.993], [9.26, 9.623, 21.217], [7.418, 8.412, 22.894], [3.913, 5.689, 23.096], [2.131, 9.713, 21.255], [3.917, 0.443, 23.088], [5.664, 4.577, 23.386], [2.166, 3.202, 24.856], [9.724, 7.134, 17.0], [9.432, 7.055, 20.696], [9.196, 3.875, 21.345], [0.412, 7.164, 24.478], [5.721, 4.605, 14.391], [4.185, 7.771, 20.953], [9.162, 0.756, 24.902], [7.677, 1.394, 20.282], [7.416, 5.689, 23.095], [2.161, 4.576, 23.385], [3.916, 3.165, 22.899], [7.828, 4.591, 19.312], [10.178, 6.459, 14.396], [9.448, 9.385, 13.392], [8.524, 4.318, 14.936], [9.589, 4.707, 17.077], [2.851, 3.795, 18.871], [9.756, 9.533, 16.203], [7.57, 6.504, 15.409], [3.533, 8.852, 19.174], [6.754, 4.843, 15.559], [3.833, 8.213, 17.5], [2.388, 1.986, 20.867], [4.457, 9.325, 16.083], [1.796, 3.534, 14.55], [8.747, 10.023, 14.91], [2.809, 2.057, 14.398], [9.212, 5.928, 15.535], [7.036, 9.687, 15.275], [8.907, 0.487, 19.327], [5.945, 0.727, 17.171], [5.896, 5.207, 17.044], [0.229, 3.006, 14.659], [5.81, 2.498, 17.375], [5.697, 3.272, 18.931], [0.718, 7.232, 18.867], [1.835, 4.766, 13.294], [0.225, 8.569, 17.437], [4.412, 2.806, 16.572], [1.764, 8.829, 16.914]]}, "structure_after_r2SCAN": {"cell_angstrom": [10.5, 10.5, 30.0], "elements": "O O O O O Si Si O Si Si Si Si O O O O O O Si O O O Si O Si Si O Si Si O O O O O O Si O O O O Si O O O O Si Si Si O O O Si Si Si O O O O O O O Si O O O Si O O Si Si O O Hf Hf O Hf Hf O Hf O O O O O Hf O O O O Hf O O Hf Hf Hf Hf Hf O Hf O O Hf Hf O O O O O O O O Hf O O Hf O Hf O O O O O Hf O O Hf O O O O O Hf O O O O Hf O Hf O O O Hf O O O O O O O O O O V W O O V V O V O W O O O V O O O V O O", "tags": "11100010101011010011110001001100010111001110101101010011110111000111000021212112221112111112212111112221211122222222222121111112212221112112122211111111111111111111111111111", "positions_angstrom": [[7.499, 0.729, 9.622], [1.405, 7.884, 9.731], [10.002, 4.503, 11.936], [3.056, 2.138, 5.21], [9.836, 2.84, 7.503], [6.588, 8.017, 8.46], [8.96, 5.541, 11.256], [6.633, 6.939, 7.256], [2.899, 8.283, 9.307], [5.746, 5.693, 6.768], [5.453, 3.296, 11.32], [9.728, 3.36, 5.949], [9.38, 9.586, 10.426], [0.804, 2.315, 17.088], [7.892, 8.933, 8.305], [2.668, 0.679, 10.654], [4.562, 0.267, 6.378], [6.863, 2.815, 7.443], [6.711, 5.89, 10.785], [3.681, 0.039, 12.868], [6.843, 2.501, 11.576], [6.361, 7.204, 9.875], [1.737, 2.535, 6.044], [1.404, 1.349, 7.12], [3.181, 6.99, 6.623], [0.76, 6.415, 9.825], [0.522, 5.616, 8.452], [4.098, 9.515, 7.244], [9.43, 10.205, 11.942], [3.141, 6.707, 17.403], [2.936, 9.624, 8.396], [5.341, 8.984, 8.133], [10.031, 4.957, 6.074], [0.258, 0.639, 11.955], [1.696, 6.51, 6.222], [1.275, 1.437, 10.97], [3.694, 8.742, 10.679], [1.576, 2.873, 11.631], [3.284, 7.019, 8.258], [5.412, 4.876, 8.129], [5.823, 10.473, 15.697], [0.503, 1.722, 9.597], [5.503, 4.927, 11.302], [1.871, 3.975, 6.813], [5.416, 0.239, 11.026], [6.883, 3.196, 5.848], [1.139, 4.409, 11.868], [4.154, 1.449, 13.557], [3.531, 8.483, 6.122], [5.576, 7.628, 17.809], [0.426, 2.668, 5.088], [3.873, 10.265, 11.273], [5.512, 3.273, 8.243], [0.095, 1.511, 8.076], [9.858, 6.681, 10.556], [7.72, 6.28, 12.051], [1.672, 5.42, 10.731], [7.907, 4.95, 10.108], [6.562, 4.777, 5.719], [5.396, 1.009, 14.513], [7.935, 0.322, 12.149], [8.582, 10.14, 9.106], [9.449, 0.382, 7.978], [4.343, 6.039, 6.043], [8.344, 2.953, 5.241], [6.881, 0.952, 11.097], [5.171, 2.871, 9.768], [4.457, 2.616, 12.428], [0.892, 5.282, 6.914], [4.426, 1.811, 6.001], [4.299, 2.592, 7.424], [5.72, 2.302, 5.153], [7.633, 2.015, 24.369], [0.815, 3.216, 20.716], [2.38, 0.872, 24.788], [0.75, 8.529, 20.604], [4.132, 2.022, 24.369], [6.238, 7.155, 20.693], [7.572, 3.363, 20.674], [2.377, 6.125, 24.796], [0.629, 3.275, 22.79], [9.38, 8.565, 24.738], [10.686, 9.664, 18.772], [5.371, 9.655, 20.999], [3.824, 0.507, 20.225], [5.884, 0.871, 24.792], [8.97, 1.388, 17.693], [4.341, 5.918, 19.7], [2.407, 4.59, 21.166], [4.171, 3.528, 20.556], [5.193, 1.856, 20.663], [0.627, 5.8, 22.982], [4.127, 7.275, 24.366], [9.593, 2.862, 16.212], [9.38, 9.933, 23.26], [9.588, 5.984, 18.678], [7.936, 8.251, 20.509], [7.881, 7.08, 18.773], [2.339, 5.822, 19.283], [7.982, 9.631, 19.036], [9.377, 6.123, 24.799], [0.629, 2.018, 24.369], [5.881, 9.936, 23.263], [5.956, 4.49, 21.155], [5.879, 6.127, 24.796], [9.007, 1.181, 14.87], [10.527, 1.541, 19.969], [2.361, 7.21, 20.806], [7.632, 0.55, 22.971], [5.879, 3.314, 24.743], [9.38, 3.31, 24.752], [2.379, 9.939, 23.26], [2.376, 8.566, 24.732], [0.629, 8.526, 22.779], [7.63, 7.272, 24.368], [0.629, 0.553, 22.974], [9.379, 4.682, 23.277], [7.639, 3.273, 22.79], [5.876, 8.568, 24.738], [3.476, 1.036, 18.324], [4.13, 8.527, 22.78], [7.366, 3.128, 16.38], [2.71, 2.557, 17.354], [2.345, 4.241, 15.915], [0.592, 4.737, 19.354], [6.299, 5.808, 18.923], [9.469, 9.737, 21.098], [7.634, 8.522, 22.782], [4.129, 5.8, 22.983], [2.354, 9.8, 21.139], [4.133, 0.553, 22.976], [5.88, 4.688, 23.274], [2.381, 3.313, 24.744], [9.931, 7.181, 16.888], [9.643, 7.165, 20.588], [9.407, 3.979, 21.23], [0.628, 7.274, 24.366], [5.924, 4.655, 14.319], [4.365, 7.867, 20.849], [9.378, 0.866, 24.79], [7.88, 1.479, 20.185], [7.632, 5.799, 22.982], [2.377, 4.686, 23.272], [4.131, 3.275, 22.787], [8.03, 4.664, 19.198], [10.403, 6.47, 14.302], [9.506, 9.361, 13.35], [8.714, 4.372, 14.841], [9.762, 4.762, 16.984], [3.034, 3.869, 18.758], [9.92, 9.572, 16.141], [7.785, 6.576, 15.277], [3.708, 8.93, 19.054], [6.966, 4.918, 15.476], [4.009, 8.256, 17.399], [2.605, 2.081, 20.756], [4.613, 9.395, 15.994], [1.959, 3.567, 14.478], [8.887, 10.052, 14.878], [2.947, 2.048, 14.465], [9.415, 5.977, 15.441], [7.188, 9.7, 15.237], [9.119, 0.561, 19.253], [6.126, 0.806, 17.077], [6.127, 5.296, 16.961], [0.39, 3.043, 14.564], [5.992, 2.578, 17.277], [5.888, 3.369, 18.821], [0.916, 7.328, 18.751], [1.966, 4.792, 13.218], [0.436, 8.61, 17.353], [4.605, 2.92, 16.47], [1.957, 8.861, 16.776]]}, "run_times": ["melt and quench of 2 cells with the learned potential PET-MAD, 64 runs (173 atoms): 3,516 to 6,441 s each on 4 vCPUs (AMD EPYC).", "r²SCAN relaxation, 128 runs (173 atoms): 107 to 1,546 s each on 16 vCPUs (AMD EPYC, Intel Xeon).", "HSE06 single point, 4 runs (173 atoms): 647 to 3,188 s each on 16 vCPUs (AMD EPYC, Intel Xeon)."]}